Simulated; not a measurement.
{"formula": "C4H8Br2CdO4Pb2", "space_group": "P-1", "property": "electric field gradients and quadrupole couplings", "method": {"name": "r²SCAN+rVV10", "program": "dft", "known_error": "In our tests on 74 crystals, 83 quadrupole couplings of various elements lay typically 10% from the measured ones, and within 25% four times in five, though small ones can be far off."}, "notes": ["The gradients are for atoms at rest. Vzz is the tensor's principal value of largest size. A coupling is the size of eQVzz/h, for the isotope's tabulated quadrupole moment Q (Stone, IAEA, INDC(NDS)-0833, 2021). A site's number counts its element's sites in the structure's order.", "Spin–orbit coupling is left out, which can move the gradients at and beside Pb. In our tests it moved some heavy elements' by next to nothing, and Bi's in Bi₂Se₃ by over half.", "We haven't compared a gradient at Pb1 and Pb2 with measurement, so the known error doesn't cover it.", "Our tests had no ²H. Where water or a CH₃, NH₃ or NH₄ group turns, a measured coupling is an average, and can be far smaller.", "The remaining notes are on the crystal's structure and ground state.", "The gap in r²SCAN+rVV10 is typically 20 to 30% too narrow, by our tests.", "With spin–orbit coupling a gap in r²SCAN+rVV10 is usually too narrow, so it needn't be nearer the real one than the gap without."], "structure": {"cell": {"a": 7.352, "b": 8.106, "c": 10.754, "alpha": 84.57, "beta": 89.44, "gamma": 64.19}, "sites": [["Pb", "2i", 0.0797, 0.1659, 0.3906], ["Pb", "2i", 0.246, 0.9262, 0.1018], ["Cd", "2i", 0.1765, 0.0447, 0.744], ["H", "2i", 0.1136, 0.3349, 0.9889], ["H", "2i", 0.1184, 0.573, 0.0989], ["H", "2i", 0.1582, 0.5479, 0.865], ["H", "2i", 0.2213, 0.6335, 0.4232], ["H", "2i", 0.288, 0.661, 0.9286], ["H", "2i", 0.4373, 0.6332, 0.3479], ["H", "2i", 0.4518, 0.6538, 0.5791], ["H", "2i", 0.4677, 0.8386, 0.4867], ["C", "2i", 0.023, 0.6833, 0.0282], ["C", "2i", 0.1362, 0.6725, 0.9076], ["C", "2i", 0.3017, 0.7182, 0.3967], ["C", "2i", 0.366, 0.7747, 0.5131], ["O", "2i", 0.0306, 0.8313, 0.8225], ["O", "2i", 0.0347, 0.1405, 0.9291], ["O", "2i", 0.1739, 0.876, 0.3172], ["O", "2i", 0.1922, 0.9038, 0.5682], ["Br", "2i", 0.173, 0.3619, 0.6566], ["Br", "2i", 0.4429, 0.1878, 0.1801]], "relaxed_in": "r²SCAN+rVV10", "starting_structure": "a measured one from the Crystallography Open Database"}, "values": {"sites": {"Pb1": {"Vzz_1e21_V_per_m2": -29.2, "asymmetry": 0.27}, "Pb2": {"Vzz_1e21_V_per_m2": -29.6, "asymmetry": 0.39}, "Cd": {"Vzz_1e21_V_per_m2": -4.59, "asymmetry": 0.31}, "H1": {"Vzz_1e21_V_per_m2": 2.63, "asymmetry": 0.08, "isotope": "2H", "quadrupole_coupling_size_MHz": 0.182, "highest_NQR_line_MHz": 0.14}, "H2": {"Vzz_1e21_V_per_m2": 2.59, "asymmetry": 0.07, "isotope": "2H", "quadrupole_coupling_size_MHz": 0.179, "highest_NQR_line_MHz": 0.137}, "H3": {"Vzz_1e21_V_per_m2": 2.6, "asymmetry": 0.07, "isotope": "2H", "quadrupole_coupling_size_MHz": 0.179, "highest_NQR_line_MHz": 0.138}, "H4": {"Vzz_1e21_V_per_m2": 2.53, "asymmetry": 0.05, "isotope": "2H", "quadrupole_coupling_size_MHz": 0.175, "highest_NQR_line_MHz": 0.133}, "H5": {"Vzz_1e21_V_per_m2": 2.56, "asymmetry": 0.05, "isotope": "2H", "quadrupole_coupling_size_MHz": 0.177, "highest_NQR_line_MHz": 0.135}, "H6": {"Vzz_1e21_V_per_m2": 2.61, "asymmetry": 0.09, "isotope": "2H", "quadrupole_coupling_size_MHz": 0.181, "highest_NQR_line_MHz": 0.139}, "H7": {"Vzz_1e21_V_per_m2": 2.68, "asymmetry": 0.06, "isotope": "2H", "quadrupole_coupling_size_MHz": 0.185, "highest_NQR_line_MHz": 0.142}, "H8": {"Vzz_1e21_V_per_m2": 2.59, "asymmetry": 0.06, "isotope": "2H", "quadrupole_coupling_size_MHz": 0.179, "highest_NQR_line_MHz": 0.137}, "C1": {"Vzz_1e21_V_per_m2": 3.6, "asymmetry": 0.13}, "C2": {"Vzz_1e21_V_per_m2": 3.52, "asymmetry": 0.22}, "C3": {"Vzz_1e21_V_per_m2": 3.46, "asymmetry": 0.14}, "C4": {"Vzz_1e21_V_per_m2": 3.5, "asymmetry": 0.13}, "O1": {"Vzz_1e21_V_per_m2": 13.8, "asymmetry": 0.29, "isotope": "17O", "quadrupole_coupling_size_MHz": 8.52, "highest_NQR_line_MHz": 2.51}, "O2": {"Vzz_1e21_V_per_m2": 13.5, "asymmetry": 0.12, "isotope": "17O", "quadrupole_coupling_size_MHz": 8.37, "highest_NQR_line_MHz": 2.5}, "O3": {"Vzz_1e21_V_per_m2": 13.7, "asymmetry": 0.19, "isotope": "17O", "quadrupole_coupling_size_MHz": 8.49, "highest_NQR_line_MHz": 2.53}, "O4": {"Vzz_1e21_V_per_m2": 13.7, "asymmetry": 0.32, "isotope": "17O", "quadrupole_coupling_size_MHz": 8.5, "highest_NQR_line_MHz": 2.5}, "Br1": {"Vzz_1e21_V_per_m2": 21.4, "asymmetry": 0.12, "Vzz_axis": "towards a neighbouring Cd", "isotope": "79Br", "quadrupole_coupling_size_MHz": 160, "highest_NQR_line_MHz": 80.2}, "Br2": {"Vzz_1e21_V_per_m2": 12.9, "asymmetry": 0.27, "Vzz_axis": "towards a neighbouring Cd", "isotope": "79Br", "quadrupole_coupling_size_MHz": 96.5, "highest_NQR_line_MHz": 48.8}}}, "ground_state": {"method": "r²SCAN+rVV10", "program": "dft", "energy_above_hull_meV_per_atom": 157, "magnetic_order": "none"}, "notes_on_the_results": {"notes": ["By Löwdin's projections, Br1's p orbital along the axis of Vzz holds 1.78 electrons, and the two across it 1.92 each on average; Br2's p orbital along the axis of Vzz holds 1.81 electrons, and the two across it 1.88 each on average. These counts move charge from anions to cations, so they compare only between sites with like neighbours, and to about 0.03 electron. In our tests an imbalance of under 0.2 electron followed the gradient poorly."]}, "run_times": {"this_property": ["r²SCAN+rVV10 single point with electric field gradients (42 atoms, 75 k-points): 25 s on 16 vCPUs (AMD EPYC).", "r²SCAN+rVV10 single point (42 atoms, 75 k-points): 36 s on 16 vCPUs (AMD EPYC).", "Together these used 16 vCPU-minutes."]}}